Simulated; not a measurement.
{"formula": "La2FeRhSi2", "space_group": "P-4m2", "property": "relaxed structure and formation energy", "method": {"name": "r²SCAN", "program": "dft", "known_error": "On magnetic metals in our tests, it missed measured formation enthalpies by 0.08 eV per atom and volumes by 2% on average. Its competing phases and elements may have used any of our builds. Put on one zero, their energies agreed within 0.13 meV per atom in nine of ten, but about one magnetic run in fifty ended in another state."}, "notes": ["A learned potential took the relaxation's first steps, and DFT finished it. No distortion of lower symmetry was looked for, except any that an order of spins or orbitals brings, so the crystal may be unstable against one.", "The hull is built from a list of measured and predicted phases of these elements, in the same method. Most of those were relaxed by a learned potential and then loosely by DFT, which in a few left the potential's cell as it was.", "In our tests the cohesive energies of 22 transition metals missed by 0.4 eV per atom on average, and a compound carries its elements' errors in proportion.", "The states at the Fermi level are averaged over about 0.1 eV.", "Our list of phases has no other structure of this formula, so none was compared.", "r²SCAN puts the magnetic metals Cr, Fe and Co too low in energy beside many of their compounds, so one that has been made can seem unstable, most of all where that element is among its competing phases. In our tests, the formation energies of CoSb, Co₂P, Zr₂Co, HfCo₂, FeGe, FeSi and Cr₃Si lay about 0.1 to 0.2 eV per atom above measured ones, but those of Pt's alloys with Cr or Fe (CrPt₃, FePt, FePt₃ and Fe₃Pt) lay about as far below.", "r²SCAN can give a metal moments that are too large, or that the real one lacks, and can choose the wrong order."], "structure": {"cell": {"a": 4.243, "c": 7.01}, "sites": [["La", "2g", 0, 0.5, 0.3178], ["Fe", "1a", 0, 0, 0], ["Rh", "1b", 0.5, 0.5, 0], ["Si", "2g", 0, 0.5, 0.8296]], "relaxed_in": "r²SCAN", "before_relaxation": {"source": "a calculated one, made by putting other elements into a structure from the Materials Project or the Crystallography Open Database and relaxing it with the learned potential PET-OMat", "space_group": "P-4m2", "cell": {"a": 4.101, "c": 7.427}, "sites": [["La", "2g", 0, 0.5, 0.3167], ["Fe", "1a", 0, 0, 0], ["Rh", "1b", 0.5, 0.5, 0], ["Si", "2g", 0, 0.5, 0.8342]]}}, "values": {"formation_energy_eV_per_atom": -0.723, "energy_above_hull_meV_per_atom": 74, "cohesive_energy_eV_per_atom": 5.27, "band_gap_eV": 0.0, "states_at_fermi_level_per_eV_per_atom": 0.77, "unenhanced_sommerfeld_coefficient_mJ_per_K2_per_mol_of_atoms": 1.8, "density_g_per_cm3": 6.48, "volume_Å3_per_atom": 21.04, "magnetic_order": "antiferromagnetic", "kind_of_order_is_decided_in_this_method": true, "net_moment_μB_per_formula_unit": 0.0, "dimensions_of_bonding": 3, "is_polar": false, "nearest_neighbours_Å": {"Fe–Si": 2.43, "Rh–Si": 2.43, "La–Fe": 3.08}, "neighbours": {"La": "2 Fe at 3.08 Å, 2 Rh at 3.08 Å, 6 Si (4 at 3.17, 1 at 3.42 and 1 at 3.59 Å) and 4 La at 3.94 Å", "Fe": "4 Si at 2.43 Å, 4 Rh at 3.00 Å and 4 La at 3.08 Å", "Rh": "4 Si at 2.43 Å, 4 Fe at 3.00 Å and 4 La at 3.08 Å", "Si": "2 Fe at 2.43 Å, 2 Rh at 2.43 Å and 6 La (4 at 3.17, 1 at 3.42 and 1 at 3.59 Å)"}, "shortest_distances_of_other_pairs_Å": {"Si–Si": 3.84}, "lowest_mixture_of_other_formulas": [{"formula": "LaRhSi", "space_group": "P2_13", "share_of_atoms": 0.4, "formation_energy_eV_per_atom": -1.054, "structure_is_from": "the Materials Project"}, {"formula": "La4Si3", "space_group": "I-43d", "share_of_atoms": 0.233, "formation_energy_eV_per_atom": -0.762, "structure_is_by_analogy": true}, {"formula": "La2RhSi3", "space_group": "P6/mmm", "share_of_atoms": 0.2, "formation_energy_eV_per_atom": -0.989, "structure_is_from": "the Materials Project"}, {"formula": "Fe", "share_of_atoms": 0.167}], "energy_above_that_mixture_meV_per_atom": 74}, "notes_on_the_results": {"notes": ["The formation energy is relative to double hcp La, ferromagnetic bcc Fe, fcc Rh and diamond Si."]}, "run_times": {"relaxation_and_ground_state": ["The learned potential PET-OMat, first guess at the structure, which DFT may not use (6 atoms): 7 s on 4 vCPUs (AMD EPYC).", "r²SCAN single point, 17 runs: from 9 s (6 atoms, 64 k-points, spin-polarised) to 52 s (12 atoms, 196 k-points, spin-polarised, light settings) on 4 vCPUs, summing to 7.3 min.", "r²SCAN single point, 4 runs (12 atoms, spin-polarised): from 15 s to 28 s (both of those: 192 k-points, light settings) on 16 vCPUs, summing to 90 s.", "r²SCAN relaxation (6 atoms, 294 k-points, 6 steps): 18 s on 4 vCPUs (Intel Xeon 6975P-C).", "r²SCAN relaxation, 8 runs (spin-polarised): from 9 s (6 atoms, 294 k-points, 2 steps) to 31 s (6 atoms, 294 k-points, 8 steps) on 16 vCPUs (AMD EPYC), summing to 2.7 min.", "r²SCAN single point with band energies (12 atoms, 320 k-points, bands at 108 k-points, spin-polarised): 36 s on 16 vCPUs (AMD EPYC).", "Together these used 1.8 vCPU-hours."]}}